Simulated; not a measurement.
{"step": "CH3C(CH2)OH* → CH3C(CH)OH* + H*", "face": "RhAl(110)", "about": "Part of a network of reactions for the thermal atomic layer deposition of RhAl on itself. The slab was cut from the crystal at rev-vdW-DF2's lattice (a = 2.990 Å), and is 6.4 Å thick, with its lowest 50% of atoms held and Al and Rh outermost. In rev-vdW-DF2 it had the lowest surface energy of 8 endings of 5 low-index faces that aren't polar, each in its smallest cell, at chemical potentials midway between those of the film's equilibria with its two neighbouring solids. In rev-vdW-DF2's tests of this slab with Cl, CO and an adatom, a finer k-mesh than the energies' moved an energy of adsorption by up to 0.04 eV (2.3%), a wider cell (where the site was the same) by 0.009 eV (0.5%), and more held layers by 0.06 eV (3.7%), where the percentages are of those energies' mean size.", "method": "Plane-wave PAW DFT in our DFT code. rev-vdW-DF2 made the structures and vibrations, from starts that learned potentials proposed, and r²SCAN+rVV10, optB88-vdW and RPBE are single points on those structures. optB88-vdW is close kin to rev-vdW-DF2, so their agreement shows little, and RPBE has no dispersion, so it binds large fragments too weakly. A star marks what is adsorbed. Each fragment is alone in its cell on a clean face, where a film that grows is crowded and rough. Energies are electronic, with no zero-point energy unless they say so. The slab is Al32Rh32, with its lowest 32 atoms held, in a cell of 1.01 nm² by 25 Å, with a dipole correction. Its k-mesh is 2×2 shifted for structures and 3×3 for energies, which are extrapolated from a Gaussian smearing of 0.2 eV. Each energy had a search for lower electronic states. rev-vdW-DF2's also tested for a magnet, and the other methods have spin only where it found one. Wavenumbers are with the slab held still, so by the reduced mass the stretch of a bond to one of its atoms is too low, by up to about half where that atom is much the lighter. Reactants and products are each at their lowest found, and apart, from runs that aren't among those timed here. Free molecules and solids were relaxed in rev-vdW-DF2 too, in cells and meshes of their own, and each method has one cutoff for them and the slab. Atoms count as bonded within 1.22 times the sum of their covalent radii plus 0.1 Å, and hollows of different stacking aren't told apart.", "search": "The learned potential PET-MAD began 18 scans and 40 guesses with the bonds half made, and refined the lowest, which it also tried at 24 other places. Another learned potential climbed from 32 copies of the lowest tops. DFT tried 1 of the lowest paths, and a lower one may exist. Moves between sites and conformers are taken to be faster than the step. One calculator jumped between all these structures, which is the likely cause of any warning on its trajectory's energy.", "known_errors": ["Against 15 barriers of small molecules on Ru, Rh, Ir and NiAl, derived from measurements (three are those of functionals that match molecular beams, one of them RPBE), the mean absolute error was 0.41 eV (46% of the mean size) in rev-vdW-DF2, 0.50 (55%) in r²SCAN+rVV10, 0.35 (39%) in optB88-vdW and 0.16 (18%) in RPBE. On average rev-vdW-DF2 put the 7 from the gas 0.56 eV (77%) too low, the 5 splittings on the surface 0.29 eV (31%) too low and the 3 recombinations 0.28 eV (22%) too high. In rev-vdW-DF2, 29 differences between them of over 0.2 eV (0.87 on average) were 58% off, and 86% had the right sign. So rev-vdW-DF2 missed our pass mark (0.2 eV and 25%, with differences under 50% off and 85% right in sign). RPBE met it. Trends between faces are barely tested. No measured case had a halogen, a precursor or a large ligand, or was on Mo or a silicide.", "A random 162 steps were searched again on PET-MAD alone, about three times as hard and from another seed. In rev-vdW-DF2 its top was over 0.1 eV lower (about 14% of a typical barrier) in 24, and that much higher in 11. Only 10 of the lower ones were converged saddles that lead to the products, and those were at most 0.5 eV lower.", "As a test of the program alone, VASP made r²SCAN+rVV10 single points on the same structures for 1099 steps of smaller fragments without spin. Its barriers differed from our DFT code's by a mean 0.004 eV (0.6% of their mean size), and by at most 0.03."], "outcome": "The top is a saddle that was converged on DFT's forces, with a negative curvature along its mode. DFT relaxations from its two sides gave the structures before and after it. Those could stop at 0.05 eV/Å, so either may be a shelf and no true minimum.", "top_above_the_reactants_eV": {"rev-vdW-DF2": 0.46, "r²SCAN+rVV10": 0.43, "optB88-vdW": 0.57, "RPBE": 0.56, "range": "0.14 eV, 28% of their mean size (0.14 eV without RPBE)"}, "top_above_the_free_molecule_eV": {"rev-vdW-DF2": -0.64, "r²SCAN+rVV10": -0.86, "optB88-vdW": -0.48, "RPBE": 0.53, "range": "1.39 eV, 222% of their mean size (0.38 eV without RPBE)", "signs": "differ, but only by RPBE's"}, "reaction_energy_eV": {"rev-vdW-DF2": -0.06, "r²SCAN+rVV10": -0.13, "optB88-vdW": 0.04, "RPBE": 0.02, "range": "0.17 eV, of values near zero (0.17 eV without RPBE)", "signs": "differ"}, "rates": {"about": "By transition-state theory, at kT/h over the highest in free energy of the top and the two sides, with no tunnelling, diffusion or count of equivalent paths. Where two fragments meet, a constant is per site, and is to be multiplied by both coverages. The adsorbate's atoms vibrate harmonically on a rigid slab, with imaginary modes and those under 50 cm⁻¹ raised to that, which understates the entropy of what is loosely bound.", "°C": [200, 300, 400], "forward": {"rev-vdW-DF2_zero_point_change_to_the_top_eV": -0.15, "rev-vdW-DF2_prefactor_over_the_top_at_300_°C_per_s": "3.2e+12", "log10_rate_constant_per_s": {"rev-vdW-DF2": [9.2, 9.8, 10.2], "r²SCAN+rVV10": [9.5, 10.0, 10.5], "optB88-vdW": [8.0, 8.8, 9.4], "RPBE": [8.1, 8.9, 9.5], "range": [1.5, 1.2, 1.1], "range_without_RPBE": [1.5, 1.2, 1.1]}}, "backward": {"rev-vdW-DF2_zero_point_change_to_the_top_eV": 0.0, "rev-vdW-DF2_prefactor_over_the_top_at_300_°C_per_s": "8.7e+12", "log10_rate_constant_per_s": {"rev-vdW-DF2": [7.3, 8.3, 9.1], "r²SCAN+rVV10": [6.9, 8.0, 8.8], "optB88-vdW": [7.1, 8.2, 8.9], "RPBE": [7.1, 8.2, 8.9], "range": [0.4, 0.3, 0.3], "range_without_RPBE": [0.4, 0.3, 0.3]}}, "from_the_gas": {"about": "Of an ideal gas that is trapped at every collision, and then either leaves or takes this step, on 15 sites a nm².", "collisions_per_site_and_s_at_10_Pa": [11000.0, 9600.0, 8900.0], "log10_chance_per_collision": {"rev-vdW-DF2": [0.0, 0.0, -0.2], "r²SCAN+rVV10": [0.0, 0.0, 0.0], "optB88-vdW": [-0.1, -0.4, -0.9], "RPBE": [-9.9, -9.0, -8.4], "range": [9.9, 9.0, 8.4], "range_without_RPBE": [0.1, 0.4, 0.9]}}}, "in_rev-vdW-DF2": {"apart": {"CH3C(CH2)OH*": "C to 1 Rh (×2); O to 1 Al", "CH3C(CH)OH*": "C to 1 Al and 2 Rh; C to 1 Rh; O to 1 Al", "H*": "H to 1 Al and 2 Rh"}, "along_the_path": {"before": {"eV_against_the_top_on_the_structures_mesh": -0.52, "parting_C1–H2_Å": 1.1, "bonded": "C to 1 Rh (×2); O to 1 Al"}, "top": {"eV_against_the_top_on_the_structures_mesh": 0.0, "parting_C1–H2_Å": 1.68, "bonded": "C to 1 Al and 2 Rh; H to 1 Rh; C to 1 Rh; O to 1 Al"}, "after": {"eV_against_the_top_on_the_structures_mesh": -0.41, "parting_C1–H2_Å": 3.08, "bonded": "C to 1 Al and 2 Rh; H to 2 Rh; C to 1 Rh; O to 1 Al"}}, "at_the_top": {"bonds_to_the_slab_Å": {"C1–Rh(s)": [2.11, 2.18], "C1–Al(s)": [2.41], "H2–Rh(s)": [1.63], "C4–Rh(s)": [2.19], "O9–Al(s)": [2.03]}, "own_bonds_Å": {"C1–C4": 1.43, "C4–C5": 1.5, "C4–O9": 1.45}, "bader_charge_e": -0.59, "bader_charges_e": {"C1": -0.37, "C4": 0.3, "C5": 0.04, "O9": -1.18}, "work_function_eV": {"clean": 5.05, "with_it": 4.21}, "d_band_centre_of_the_bonded_atoms_when_clean_eV": -1.61, "largest_move_of_a_slab_atom_Å": 0.19, "wavenumbers_cm-1": "748i 115 135 175 232 260 272 354 387 472 532 583 622 738 876 965 1017 1051 1123 1185 1356 1363 1426 1433 1819 2912 2922 2989 3033 3365", "structure_Å": "C1 0.00 0.00 1.51; H2 1.39 0.93 1.62; H3 -0.74 0.55 2.12; C4 0.27 -1.32 2.00; C5 -0.43 -1.91 3.18; H6 -1.49 -1.61 3.19; H7 -0.41 -3.01 3.15; H8 0.04 -1.58 4.12; O9 1.69 -1.65 2.00; H10 1.81 -2.62 2.18; Al(s) -1.51 0.98 -0.08; Rh(s) 1.17 0.90 0.00; Rh(s) -0.53 -1.44 -0.04; Al(s) 2.18 -1.55 0.04"}}, "notes": ["No barrier was sought between the gas and its adsorbed state."], "run_times": ["a search for a fragment's poses with the learned potential PET-MAD (74 atoms): 602 s on 16 vCPUs (Intel Xeon).", "a search for a step's saddles with the learned potential PET-MAD (74 atoms): 413 s on 16 vCPUs (Intel Xeon).", "rev-vdW-DF2 search for a saddle and its ends in our DFT code, with the learned potential PET-MAD choosing the steps (74 atoms): 364 s on 16 vCPUs (Intel Xeon).", "rev-vdW-DF2 relaxation of a slab in our DFT code (64 atoms): 21 s on 16 vCPUs (AMD EPYC).", "rev-vdW-DF2 single point on a slab in our DFT code, with a search for lower electronic states, 3 runs (64 to 74 atoms): 12 to 599 s each on 16 vCPUs (AMD EPYC, Intel Xeon).", "r²SCAN+rVV10 single point on a slab in our DFT code, with a search for lower electronic states, 2 runs (64 to 74 atoms): 72 to 117 s each on 16 vCPUs (AMD EPYC).", "optB88-vdW single point on a slab in our DFT code, with a search for lower electronic states, 2 runs (64 to 74 atoms): 21 to 39 s each on 16 vCPUs (AMD EPYC, Intel Xeon).", "RPBE single point on a slab in our DFT code, with a search for lower electronic states, 2 runs (64 to 74 atoms): 18 to 60 s each on 16 vCPUs (AMD EPYC).", "searches for saddles and their ends with a learned potential, and not DFT (74 atoms): 20 s on one shared H100.", "rev-vdW-DF2 force constants of an adsorbate by finite differences in our DFT code, 2 runs (74 atoms): 323 to 1,704 s each on 16 vCPUs (AMD EPYC, Intel Xeon)."]}